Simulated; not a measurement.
{"formula": "CaCO3", "space_group": "P-1", "property": "shifts of the vibrations at Γ with pressure", "method": {"name": "harmonic modes at Γ, from force constants by perturbation theory in r²SCAN, in cells with 2% less and more volume, with the shape and atoms relaxed", "program": "The DFT code, with our own scripts for the modes and their slopes", "known_error": "In our tests on 14 insulators without moments, half of 62 measured slopes, all under 10 cm⁻¹ per GPa, were met within 0.4, and nine in ten within 1.1."}, "notes": ["A Grüneisen parameter is −d ln ν/d ln V, and a slope is that times the frequency over the bulk modulus, both at zero pressure and 0 K.", "In our tests, two codes' Grüneisen parameters differed by up to 0.15 for lines above 170 cm⁻¹, and mostly by up to 0.4 for those from 90 to 150, and none under 90 was compared. For a line near 90 cm⁻¹ that pressure softens fast, they were −5.9 and −4.4.", "Polar modes are taken at their transverse frequencies.", "The cell's angles change too, so the axes' changes needn't add up to the volume's.", "The remaining notes are on the crystal's structure and ground state.", "The gap in r²SCAN is typically 20 to 30% too narrow, by our tests."], "caution": "Some of these results are doubtful; see the notes after them.", "values": {"highest_mode_slope_cm-1_per_GPa": 7.8, "highest_mode_gruneisen_parameter": 0.29, "least_gruneisen_parameter_of_modes_from_50_cm-1": null, "modes": [{"frequency_cm-1": 90, "symmetry": "Au", "allowed_in": "infrared", "gruneisen_parameter": 3.7, "slope_cm-1_per_GPa": 5.7, "kinetic_energy_and_motion": "O 73%, Ca 19%"}, {"frequency_cm-1": 92, "symmetry": "Ag", "allowed_in": "Raman", "gruneisen_parameter": 3.8, "slope_cm-1_per_GPa": 6.0, "kinetic_energy_and_motion": "O 50%, Ca 43%"}, {"frequency_cm-1": 106, "symmetry": "Ag", "allowed_in": "Raman", "gruneisen_parameter": -0.2, "slope_cm-1_per_GPa": -0.3, "kinetic_energy_and_motion": "O 54%, Ca 36%"}, {"frequency_cm-1": 110, "symmetry": "Au", "allowed_in": "infrared", "gruneisen_parameter": null, "slope_cm-1_per_GPa": null, "kinetic_energy_and_motion": "O 92%; turns CO₃ groups"}, {"frequency_cm-1": 122, "symmetry": "Ag", "allowed_in": "Raman", "gruneisen_parameter": 1.6, "slope_cm-1_per_GPa": 3.4, "kinetic_energy_and_motion": "O 62%, Ca 25%; shifts CO₃ groups"}, {"frequency_cm-1": 128, "symmetry": "Au", "allowed_in": "infrared", "gruneisen_parameter": null, "slope_cm-1_per_GPa": null, "kinetic_energy_and_motion": "O 78%, Ca 20%; turns CO₃ groups"}, {"frequency_cm-1": 130, "symmetry": "Ag", "allowed_in": "Raman", "gruneisen_parameter": 2.1, "slope_cm-1_per_GPa": 4.7, "kinetic_energy_and_motion": "Ca 47%, O 46%"}, {"frequency_cm-1": 146, "symmetry": "Au", "allowed_in": "infrared", "gruneisen_parameter": 1.8, "slope_cm-1_per_GPa": 4.7, "kinetic_energy_and_motion": "Ca 50%, O 43%"}, {"frequency_cm-1": 156, "symmetry": "Ag", "allowed_in": "Raman", "gruneisen_parameter": 2.1, "slope_cm-1_per_GPa": 5.5, "kinetic_energy_and_motion": "O 87%; turns CO₃ groups"}, {"frequency_cm-1": 158, "symmetry": "Au", "allowed_in": "infrared", "gruneisen_parameter": 1.0, "slope_cm-1_per_GPa": 2.8, "kinetic_energy_and_motion": "O 62%, Ca 35%"}, {"frequency_cm-1": 161, "symmetry": "Ag", "allowed_in": "Raman", "gruneisen_parameter": 2.6, "slope_cm-1_per_GPa": 7.4, "kinetic_energy_and_motion": "O 70%, Ca 25%"}, {"frequency_cm-1": 168, "symmetry": "Ag", "allowed_in": "Raman", "gruneisen_parameter": 0.8, "slope_cm-1_per_GPa": 2.2, "kinetic_energy_and_motion": "O 59%, Ca 40%"}, {"frequency_cm-1": 182, "symmetry": "Au", "allowed_in": "infrared", "gruneisen_parameter": 1.83, "slope_cm-1_per_GPa": 5.8, "kinetic_energy_and_motion": "O 65%, Ca 32%"}, {"frequency_cm-1": 196, "symmetry": "Ag", "allowed_in": "Raman", "gruneisen_parameter": 0.95, "slope_cm-1_per_GPa": 3.2, "kinetic_energy_and_motion": "Ca 56%, O 35%"}, {"frequency_cm-1": 199, "symmetry": "Ag", "allowed_in": "Raman", "gruneisen_parameter": 1.34, "slope_cm-1_per_GPa": 4.6, "kinetic_energy_and_motion": "O 69%, Ca 21%"}, {"frequency_cm-1": 203, "symmetry": "Au", "allowed_in": "infrared", "gruneisen_parameter": 1.92, "slope_cm-1_per_GPa": 6.8, "kinetic_energy_and_motion": "O 50%, Ca 46%"}, {"frequency_cm-1": 213, "symmetry": "Ag", "allowed_in": "Raman", "gruneisen_parameter": 1.02, "slope_cm-1_per_GPa": 3.7, "kinetic_energy_and_motion": "Ca 58%, O 35%"}, {"frequency_cm-1": 215, "symmetry": "Au", "allowed_in": "infrared", "gruneisen_parameter": 0.96, "slope_cm-1_per_GPa": 3.5, "kinetic_energy_and_motion": "Ca 63%, O 29%"}, {"frequency_cm-1": 225, "symmetry": "Ag", "allowed_in": "Raman", "gruneisen_parameter": 1.88, "slope_cm-1_per_GPa": 7.3, "kinetic_energy_and_motion": "O 51%, Ca 44%"}, {"frequency_cm-1": 233, "symmetry": "Au", "allowed_in": "infrared", "gruneisen_parameter": 1.7, "slope_cm-1_per_GPa": 6.9, "kinetic_energy_and_motion": "O 75%, Ca 21%"}, {"frequency_cm-1": 240, "symmetry": "Ag", "allowed_in": "Raman", "gruneisen_parameter": 2.27, "slope_cm-1_per_GPa": 9.4, "kinetic_energy_and_motion": "O 57%, Ca 35%"}, {"frequency_cm-1": 249, "symmetry": "Ag", "allowed_in": "Raman", "gruneisen_parameter": 1.77, "slope_cm-1_per_GPa": 7.6, "kinetic_energy_and_motion": "O 66%, Ca 26%"}, {"frequency_cm-1": 255, "symmetry": "Au", "allowed_in": "infrared", "gruneisen_parameter": 2.35, "slope_cm-1_per_GPa": 10.4, "kinetic_energy_and_motion": "O 63%, Ca 28%"}, {"frequency_cm-1": 261, "symmetry": "Ag", "allowed_in": "Raman", "gruneisen_parameter": 1.72, "slope_cm-1_per_GPa": 7.8, "kinetic_energy_and_motion": "O 59%, Ca 35%"}, {"frequency_cm-1": 263, "symmetry": "Au", "allowed_in": "infrared", "gruneisen_parameter": 1.98, "slope_cm-1_per_GPa": 9.0, "kinetic_energy_and_motion": "O 53%, Ca 42%"}, {"frequency_cm-1": 276, "symmetry": "Au", "allowed_in": "infrared", "gruneisen_parameter": 0.97, "slope_cm-1_per_GPa": 4.6, "kinetic_energy_and_motion": "O 74%, Ca 24%; turns CO₃ groups"}, {"frequency_cm-1": 284, "symmetry": "Au", "allowed_in": "infrared", "gruneisen_parameter": 2.29, "slope_cm-1_per_GPa": 11.2, "kinetic_energy_and_motion": "O 61%, Ca 32%"}, {"frequency_cm-1": 284, "symmetry": "Ag", "allowed_in": "Raman", "gruneisen_parameter": 1.36, "slope_cm-1_per_GPa": 6.7, "kinetic_energy_and_motion": "O 66%, Ca 28%"}, {"frequency_cm-1": 299, "symmetry": "Au", "allowed_in": "infrared", "gruneisen_parameter": 0.8, "slope_cm-1_per_GPa": 4.1, "kinetic_energy_and_motion": "O 66%, Ca 29%"}, {"frequency_cm-1": 302, "symmetry": "Ag", "allowed_in": "Raman", "gruneisen_parameter": 1.16, "slope_cm-1_per_GPa": 6.0, "kinetic_energy_and_motion": "O 65%, Ca 30%"}, {"frequency_cm-1": 306, "symmetry": "Ag", "allowed_in": "Raman", "gruneisen_parameter": 2.02, "slope_cm-1_per_GPa": 10.7, "kinetic_energy_and_motion": "O 71%, Ca 24%"}, {"frequency_cm-1": 310, "symmetry": "Au", "allowed_in": "infrared", "gruneisen_parameter": 1.34, "slope_cm-1_per_GPa": 7.2, "kinetic_energy_and_motion": "O 59%, Ca 36%"}, {"frequency_cm-1": 322, "symmetry": "Ag", "allowed_in": "Raman", "gruneisen_parameter": 1.41, "slope_cm-1_per_GPa": 7.8, "kinetic_energy_and_motion": "O 81%, Ca 17%; turns CO₃ groups"}, {"frequency_cm-1": 677, "symmetry": "Au", "allowed_in": "infrared", "gruneisen_parameter": 0.07, "slope_cm-1_per_GPa": 0.8, "kinetic_energy_and_motion": "O 91%; bends CO₃ groups"}, {"frequency_cm-1": 681, "symmetry": "Au", "allowed_in": "infrared", "gruneisen_parameter": 0.11, "slope_cm-1_per_GPa": 1.3, "kinetic_energy_and_motion": "O 92%; bends CO₃ groups"}, {"frequency_cm-1": 682, "symmetry": "Ag", "allowed_in": "Raman", "gruneisen_parameter": 0.11, "slope_cm-1_per_GPa": 1.3, "kinetic_energy_and_motion": "O 91%; bends CO₃ groups"}, {"frequency_cm-1": 683, "symmetry": "Ag", "allowed_in": "Raman", "gruneisen_parameter": 0.11, "slope_cm-1_per_GPa": 1.2, "kinetic_energy_and_motion": "O 91%; bends CO₃ groups"}, {"frequency_cm-1": 723, "symmetry": "Ag", "allowed_in": "Raman", "gruneisen_parameter": 0.23, "slope_cm-1_per_GPa": 2.8, "kinetic_energy_and_motion": "O 92%; bends CO₃ groups"}, {"frequency_cm-1": 730, "symmetry": "Au", "allowed_in": "infrared", "gruneisen_parameter": 0.28, "slope_cm-1_per_GPa": 3.5, "kinetic_energy_and_motion": "O 90%; bends CO₃ groups"}, {"frequency_cm-1": 731, "symmetry": "Au", "allowed_in": "infrared", "gruneisen_parameter": 0.18, "slope_cm-1_per_GPa": 2.3, "kinetic_energy_and_motion": "O 90%; bends CO₃ groups"}, {"frequency_cm-1": 732, "symmetry": "Ag", "allowed_in": "Raman", "gruneisen_parameter": 0.19, "slope_cm-1_per_GPa": 2.5, "kinetic_energy_and_motion": "O 91%; bends CO₃ groups"}, {"frequency_cm-1": 855, "symmetry": "Au", "allowed_in": "infrared", "gruneisen_parameter": -0.07, "slope_cm-1_per_GPa": -1.0, "kinetic_energy_and_motion": "C 80%, O 20%; bends CO₃ groups"}, {"frequency_cm-1": 857, "symmetry": "Ag", "allowed_in": "Raman", "gruneisen_parameter": -0.08, "slope_cm-1_per_GPa": -1.1, "kinetic_energy_and_motion": "C 78%, O 22%; bends CO₃ groups"}, {"frequency_cm-1": 858, "symmetry": "Ag", "allowed_in": "Raman", "gruneisen_parameter": -0.08, "slope_cm-1_per_GPa": -1.1, "kinetic_energy_and_motion": "C 78%, O 22%; bends CO₃ groups"}, {"frequency_cm-1": 860, "symmetry": "Au", "allowed_in": "infrared", "gruneisen_parameter": -0.07, "slope_cm-1_per_GPa": -1.1, "kinetic_energy_and_motion": "C 78%, O 22%; bends CO₃ groups"}, {"frequency_cm-1": 1095, "symmetry": "Au", "allowed_in": "infrared", "gruneisen_parameter": 0.19, "slope_cm-1_per_GPa": 3.6, "kinetic_energy_and_motion": "O 98%; stretches C–O symmetrically"}, {"frequency_cm-1": 1098, "symmetry": "Ag", "allowed_in": "Raman", "gruneisen_parameter": 0.19, "slope_cm-1_per_GPa": 3.7, "kinetic_energy_and_motion": "O 99%; stretches C–O symmetrically"}, {"frequency_cm-1": 1102, "symmetry": "Au", "allowed_in": "infrared", "gruneisen_parameter": 0.15, "slope_cm-1_per_GPa": 2.9, "kinetic_energy_and_motion": "O 99%; stretches C–O symmetrically"}, {"frequency_cm-1": 1106, "symmetry": "Ag", "allowed_in": "Raman", "gruneisen_parameter": 0.16, "slope_cm-1_per_GPa": 3.0, "kinetic_energy_and_motion": "O 99%; stretches C–O symmetrically"}, {"frequency_cm-1": 1386, "symmetry": "Au", "allowed_in": "infrared", "gruneisen_parameter": 0.15, "slope_cm-1_per_GPa": 3.7, "kinetic_energy_and_motion": "C 74%, O 26%; stretches C–O antisymmetrically"}, {"frequency_cm-1": 1399, "symmetry": "Au", "allowed_in": "infrared", "gruneisen_parameter": -0.01, "slope_cm-1_per_GPa": -0.3, "kinetic_energy_and_motion": "C 73%, O 27%; stretches C–O antisymmetrically"}, {"frequency_cm-1": 1412, "symmetry": "Ag", "allowed_in": "Raman", "gruneisen_parameter": 0.14, "slope_cm-1_per_GPa": 3.4, "kinetic_energy_and_motion": "C 72%, O 27%; stretches C–O antisymmetrically"}, {"frequency_cm-1": 1425, "symmetry": "Ag", "allowed_in": "Raman", "gruneisen_parameter": -0.01, "slope_cm-1_per_GPa": -0.2, "kinetic_energy_and_motion": "C 72%, O 27%; stretches C–O antisymmetrically"}, {"frequency_cm-1": 1497, "symmetry": "Au", "allowed_in": "infrared", "gruneisen_parameter": 0.29, "slope_cm-1_per_GPa": 7.6, "kinetic_energy_and_motion": "C 71%, O 29%; stretches C–O antisymmetrically"}, {"frequency_cm-1": 1521, "symmetry": "Ag", "allowed_in": "Raman", "gruneisen_parameter": 0.38, "slope_cm-1_per_GPa": 9.9, "kinetic_energy_and_motion": "C 72%, O 27%; stretches C–O antisymmetrically"}, {"frequency_cm-1": 1525, "symmetry": "Au", "allowed_in": "infrared", "gruneisen_parameter": 0.3, "slope_cm-1_per_GPa": 8.0, "kinetic_energy_and_motion": "C 72%, O 28%; stretches C–O antisymmetrically"}, {"frequency_cm-1": 1537, "symmetry": "Ag", "allowed_in": "Raman", "gruneisen_parameter": 0.29, "slope_cm-1_per_GPa": 7.8, "kinetic_energy_and_motion": "C 72%, O 28%; stretches C–O antisymmetrically"}], "bulk_modulus_GPa": 58, "percent_change_of_axes_for_1_percent_of_volume": {"a": 0.31, "b": 0.15, "c": 0.27}}, "measured": ["Measured on CaCO3 (calcite, R-3c): bulk modulus 71 GPa.", "Measured on CaCO3 (R-3c): bulk modulus 74.7 GPa (adiabatic).", "Measured on CaCO3 (calcite, R-3c): bulk modulus 76.8 GPa (isotropic polycrystalline average)."], "structure": {"cell": {"a": 6.211, "b": 6.416, "c": 6.429, "alpha": 94.12, "beta": 105.74, "gamma": 106.44}, "sites": [["Ca", "2i", 0.0409, 0.2642, 0.3273], ["Ca", "2i", 0.4521, 0.8081, 0.222], ["C", "2i", 0.0105, 0.2408, 0.7767], ["C", "2i", 0.4795, 0.2691, 0.2649], ["O", "2i", 0.0431, 0.7717, 0.0467], ["O", "2i", 0.0837, 0.6494, 0.3629], ["O", "2i", 0.1422, 0.1372, 0.7227], ["O", "2i", 0.3802, 0.1372, 0.3802], ["O", "2i", 0.389, 0.7958, 0.8329], ["O", "2i", 0.438, 0.45, 0.2477]], "relaxed_in": "r²SCAN", "starting_structure": "a calculated one from the Materials Project"}, "ground_state": {"method": "r²SCAN", "program": "dft", "energy_above_hull_meV_per_atom": 0, "magnetic_order": "none"}, "notes_on_the_results": {"notes": ["The lines at 110 and 128 cm⁻¹ move too unevenly on the two sides to have a single slope. Squeezing and stretching give Grüneisen parameters of 1.51 and −0.04 at 110 cm⁻¹; 1.46 and −0.21 at 128 cm⁻¹. Any other figure for such a line is the mean of the two sides', and counts as no value.", "A separate calculation of its harmonic spectrum, by frozen waves, found no imaginary mode at its own wavevectors."]}, "run_times": {"this_property": ["r²SCAN relaxation in a fixed cell, 11 runs (20 atoms, 180 k-points): from 17 s (2 steps) to 40 s (6 steps) on 16 vCPUs (AMD EPYC), summing to 5.1 min.", "r²SCAN DFPT Γ-point phonons with their ground state, 3 runs (20 atoms, 48 k-points): 47 to 53 s each on 16 vCPUs (Intel Xeon), summing to 2.5 min.", "Together these used 2.0 vCPU-hours."]}}